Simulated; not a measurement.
{"material": "amorphous SiO₂/largely crystalline HfO₂ with an oxide layer of 75% Ra and 25% Ta", "family": "dipole layers between amorphous silica and largely crystalline hafnia", "design": {"dopant": "Ra", "codopant": "Ta", "share": 25}, "added_cations_1e14_per_cm2": {"Ra": 5.44, "Ta": 1.81}, "method": "Learned potentials made this structure. NEP89 quenched the two films, and PET-MAD relaxed them, and then, with every mass set to 25 u, melted the middle of the stack at 5000 K, held it at 3200 K for 4.5 ps, cooled it to 1400 K in 9 ps and then to 100 K, and relaxed it. r²SCAN at 500 eV (PAW, Γ point, dipole correction) then relaxed it for up to 12 steps, towards 0.12 eV/Å. Atoms tagged 0 stayed where the potentials put them, and those tagged 2 moved as one body. The undoped stacks' and crystalline oxides' values were calculated beforehand in the DFT code, with the same PAW files. A threshold shift is the vacuum step of a blank, which is the same stack with a layer of HfO₂, less this stack's.", "check_against_measurements": "This method missed its check: for six elements, differences between mean shifts were 0.32 V off, where 0.25 was allowed and predicting no change gives 0.44. That supports a large change's direction, and not its size. The other quantities are unchecked. No measured shift was compared for Ra.", "limits": "There is no silicon channel, gate metal or fixed charge, and the layer was put at the interface by hand. The potentials have no explicit long-range electrostatics. PET-MAD's energies favour large dipoles more than r²SCAN's do, so it probably exaggerates differences between layers. The slab's free faces can set its gap. The melt's height is fixed by an assumed volume for each oxide, which the added thickness mostly repeats.", "note": "This is one small glass. Its step scatters from glass to glass by 0.6 to 1.2 V, depending on the layer, so only the mean of many is a prediction. A state's shares are as the DFT code divides it among the atoms, and another division would give other shares.", "zero_of_the_shifts": "The blank only adds HfO₂ to HfO₂, which should shift nothing, yet its vacuum step lies 0.26 ± 0.05 V from that of the stack with no layer, for an unknown cause. So the zero of these shifts is unsure by about that much, and those from the blank were mostly more negative than the measured ones.", "threshold_shift_of_all_cells_V": {"mean": -0.951, "standard_error": 0.089, "cells": 128, "mean_from_the_stack_with_no_layer": -0.686}, "r2SCAN": {"vacuum_step_hafnia_less_silica_eV": -1.532, "slab_gap_eV": 3.519, "highest_filled_state_shares": {"O": 0.93, "Si": 0.0, "Hf": 0.02, "Ra": 0.05, "Ta": 0.01}, "lowest_empty_state_shares": {"O": 0.4, "Si": 0.0, "Hf": 0.6, "Ra": 0.0, "Ta": 0.0}, "threshold_shift_V": 0.616, "largest_force_left_eV_per_angstrom": 0.757, "dopants": {"Ra": {"effective_coordination_number": 5.54, "oxygen_bond_angstrom": 2.804, "share_of_its_oxygens_on_Si": 0.39, "share_of_its_oxygens_on_Hf": 0.43}, "Ta": {"effective_coordination_number": 4.54, "oxygen_bond_angstrom": 1.911, "share_of_its_oxygens_on_Si": 0.4, "share_of_its_oxygens_on_Hf": 0.2}}, "Si_O_Si_bridges": 44, "oxygens_on_one_Si": 8, "O_O_bonds": 0}, "structure_from_the_learned_potentials": {"cell_angstrom": [10.5, 10.5, 31.0], "elements": "O O O O O O O O O O Si O O Si O Si O Si Si Si O O Si O Si Si O O O O O O O O O Si Si Si Si O O O O Si Si Si Si O O O O O O Si O Si Si Si O Si Si O O O Si O O O O O O O O O Hf O O Hf O O O O Hf Hf O Hf Hf O O O O O O O Hf Hf Hf O O O Hf O O O O Hf O O O O O Hf Hf O O O O Hf O O O Hf Hf O O Hf Hf O O O Hf O Hf O O Hf Hf O Hf O Hf O O O O O Ra O O Ra Ra Ta Ra O O Ra Ra O O O O Ta O", "tags": "1111110101100110011011001100011111101000000011001010110101000101010000002122121222221111211211111221122111122212122222112121221122222111112122111111111111111111111", "positions_angstrom": [[2.773, 6.446, 13.113], [5.372, 6.401, 13.426], [9.208, 10.059, 11.101], [1.272, 0.417, 10.499], [10.003, 4.608, 11.363], [1.094, 4.373, 13.49], [4.453, 9.65, 7.242], [7.029, 9.258, 12.732], [8.537, 1.467, 6.794], [8.903, 6.921, 11.342], [4.142, 5.715, 12.612], [7.376, 3.233, 5.481], [0.946, 4.693, 7.483], [3.99, 2.521, 12.814], [5.676, 0.086, 11.008], [6.876, 3.673, 9.404], [5.668, 2.308, 7.006], [5.569, 9.314, 12.004], [1.68, 2.022, 10.733], [7.638, 4.477, 6.522], [7.55, 4.707, 10.462], [6.974, 2.122, 9.926], [7.037, 1.801, 6.266], [3.736, 7.984, 9.301], [10.416, 3.662, 12.608], [10.328, 10.27, 9.982], [4.227, 7.091, 6.895], [0.634, 2.072, 7.074], [2.06, 8.692, 7.376], [8.33, 0.929, 13.121], [3.969, 4.15, 12.956], [4.241, 5.901, 11.002], [9.429, 8.876, 13.275], [0.604, 2.37, 11.906], [0.226, 6.806, 13.312], [10.15, 5.696, 7.506], [9.246, 7.282, 12.897], [1.544, 3.213, 7.812], [5.978, 0.838, 9.653], [6.539, 0.26, 5.889], [0.088, 8.867, 9.208], [5.784, 6.479, 8.871], [7.687, 3.846, 8.02], [4.573, 2.698, 8.132], [6.73, 5.855, 14.198], [4.85, 7.068, 10.057], [0.469, 8.68, 7.626], [9.09, 5.178, 6.381], [5.665, 8.017, 11.04], [5.279, 3.87, 9.046], [4.384, 9.438, 13.048], [10.352, 9.984, 6.85], [3.148, 2.126, 11.424], [8.455, 9.966, 12.533], [9.738, 0.863, 8.981], [1.45, 5.922, 13.913], [5.798, 6.813, 7.264], [8.981, 5.516, 10.506], [4.536, 1.378, 9.088], [9.944, 0.983, 7.38], [3.575, 8.362, 7.712], [8.107, 6.676, 13.834], [6.461, 5.6, 6.435], [3.276, 1.794, 14.049], [6.073, 9.755, 7.105], [5.602, 2.144, 12.754], [9.519, 5.755, 9.0], [6.605, 8.215, 6.953], [3.15, 3.108, 7.471], [6.627, 10.364, 8.521], [1.504, 2.949, 9.4], [10.481, 7.232, 7.109], [4.751, 1.414, 23.702], [4.704, 5.947, 20.081], [1.249, 8.135, 25.092], [1.246, 9.389, 23.508], [0.21, 1.466, 17.065], [6.497, 5.551, 23.991], [6.398, 10.146, 17.87], [1.251, 6.664, 23.704], [6.497, 4.176, 25.461], [8.245, 9.391, 23.509], [9.998, 5.552, 23.991], [4.75, 2.884, 25.093], [5.074, 8.865, 20.296], [1.287, 2.121, 21.344], [9.782, 10.13, 20.088], [9.968, 4.811, 18.072], [8.248, 6.667, 23.701], [6.285, 3.361, 21.329], [3.198, 3.218, 21.19], [1.252, 4.138, 23.512], [6.525, 6.547, 21.858], [2.81, 8.477, 21.307], [2.809, 4.824, 19.944], [1.254, 7.265, 21.643], [3.202, 10.062, 20.1], [3.0, 1.736, 25.519], [2.998, 4.177, 25.47], [7.957, 9.014, 20.374], [8.25, 2.245, 21.502], [9.994, 1.738, 25.519], [3.0, 6.988, 25.519], [6.536, 0.797, 21.874], [1.197, 3.506, 19.797], [6.677, 4.984, 20.086], [10.251, 8.493, 21.202], [6.498, 9.428, 25.467], [8.249, 1.419, 23.693], [4.748, 6.666, 23.7], [3.012, 0.754, 21.915], [9.996, 0.301, 23.992], [4.781, 2.058, 21.631], [6.497, 6.985, 25.518], [9.998, 6.987, 25.517], [4.754, 9.39, 23.506], [4.746, 4.139, 23.51], [2.998, 0.302, 23.991], [3.141, 4.776, 18.066], [6.293, 4.635, 18.296], [1.247, 1.414, 23.708], [4.598, 7.323, 21.535], [4.75, 8.135, 25.091], [9.938, 0.736, 21.861], [2.999, 9.428, 25.46], [8.248, 2.885, 25.088], [6.48, 10.299, 19.746], [8.338, 6.254, 19.952], [8.248, 4.143, 23.506], [6.503, 1.734, 25.516], [8.248, 8.136, 25.092], [9.997, 4.179, 25.463], [6.501, 0.299, 23.991], [9.992, 6.022, 21.913], [1.28, 0.613, 19.949], [10.046, 4.746, 20.036], [8.42, 7.435, 21.538], [10.06, 3.19, 21.608], [1.248, 2.887, 25.096], [8.293, 3.671, 19.99], [2.999, 5.549, 23.996], [9.993, 9.429, 25.464], [2.974, 5.994, 21.92], [4.719, 0.993, 19.903], [2.613, 9.272, 18.432], [1.284, 9.452, 15.808], [1.887, 9.975, 13.344], [10.328, 9.499, 18.311], [9.214, 3.27, 13.579], [5.022, 0.21, 15.755], [8.312, 2.884, 17.418], [1.352, 10.492, 17.329], [4.776, 6.575, 17.309], [8.265, 1.056, 19.805], [1.235, 6.184, 19.953], [10.18, 7.158, 16.949], [1.89, 3.316, 16.255], [1.595, 6.05, 15.482], [6.897, 4.381, 13.559], [6.901, 2.096, 15.266], [2.91, 1.035, 17.019], [7.315, 2.541, 13.579], [6.612, 5.91, 15.763]]}, "structure_after_r2SCAN": {"cell_angstrom": [10.5, 10.5, 31.0], "elements": "O O O O O O O O O O Si O O Si O Si O Si Si Si O O Si O Si Si O O O O O O O O O Si Si Si Si O O O O Si Si Si Si O O O O O O Si O Si Si Si O Si Si O O O Si O O O O O O O O O Hf O O Hf O O O O Hf Hf O Hf Hf O O O O O O O Hf Hf Hf O O O Hf O O O O Hf O O O O O Hf Hf O O O O Hf O O O Hf Hf O O Hf Hf O O O Hf O Hf O O Hf Hf O Hf O Hf O O O O O Ra O O Ra Ra Ta Ra O O Ra Ra O O O O Ta O", "tags": "1111110101100110011011001100011111101000000011001010110101000101010000002122121222221111211211111221122111122212122222112121221122222111112122111111111111111111111", "positions_angstrom": [[2.633, 6.366, 13.166], [5.27, 6.376, 13.424], [9.227, 10.082, 11.114], [1.309, 0.374, 10.454], [10.13, 4.551, 11.22], [1.057, 4.2, 13.464], [4.453, 9.65, 7.242], [7.055, 9.256, 12.73], [8.537, 1.467, 6.794], [8.975, 6.834, 11.416], [4.029, 5.707, 12.621], [7.376, 3.233, 5.481], [0.946, 4.693, 7.483], [3.992, 2.514, 12.757], [5.686, 0.054, 10.99], [6.876, 3.673, 9.404], [5.668, 2.308, 7.006], [5.623, 9.253, 11.953], [1.673, 1.978, 10.717], [7.638, 4.477, 6.522], [7.582, 4.676, 10.478], [6.978, 2.118, 9.899], [7.037, 1.801, 6.266], [3.736, 7.984, 9.301], [10.395, 3.6, 12.504], [10.341, 10.273, 9.987], [4.227, 7.091, 6.895], [0.634, 2.072, 7.074], [2.06, 8.692, 7.376], [8.348, 0.915, 13.176], [3.911, 4.136, 12.909], [4.155, 5.974, 11.02], [9.459, 8.805, 13.237], [0.545, 2.26, 11.859], [0.07, 6.554, 13.6], [10.15, 5.696, 7.506], [9.233, 7.198, 12.992], [1.544, 3.213, 7.812], [5.978, 0.838, 9.653], [6.539, 0.26, 5.889], [0.088, 8.867, 9.208], [5.784, 6.479, 8.871], [7.687, 3.846, 8.02], [4.573, 2.698, 8.132], [6.584, 5.962, 14.327], [4.849, 7.069, 10.058], [0.469, 8.68, 7.626], [9.09, 5.178, 6.381], [5.78, 7.98, 10.969], [5.279, 3.87, 9.046], [4.425, 9.276, 12.977], [10.352, 9.984, 6.85], [3.137, 2.131, 11.379], [8.496, 9.961, 12.557], [9.738, 0.863, 8.981], [1.402, 5.701, 14.033], [5.798, 6.813, 7.264], [9.024, 5.479, 10.511], [4.536, 1.378, 9.088], [9.944, 0.983, 7.38], [3.575, 8.362, 7.712], [7.987, 6.668, 13.836], [6.461, 5.6, 6.435], [3.394, 1.71, 13.982], [6.073, 9.755, 7.105], [5.628, 2.26, 12.57], [9.519, 5.755, 9.0], [6.605, 8.215, 6.953], [3.15, 3.108, 7.471], [6.627, 10.364, 8.521], [1.504, 2.949, 9.4], [10.481, 7.232, 7.109], [4.882, 0.674, 23.513], [4.809, 5.172, 19.828], [1.38, 7.395, 24.903], [1.377, 8.649, 23.32], [0.231, 0.578, 17.091], [6.628, 4.811, 23.802], [6.665, 9.738, 17.727], [1.382, 5.924, 23.515], [6.628, 3.436, 25.273], [8.376, 8.651, 23.32], [10.129, 4.812, 23.803], [4.881, 2.144, 24.904], [5.188, 8.088, 20.061], [1.38, 1.311, 21.188], [9.928, 9.304, 19.943], [10.083, 3.955, 17.797], [8.379, 5.927, 23.512], [6.347, 2.589, 21.01], [3.286, 2.409, 21.089], [1.382, 3.398, 23.323], [6.652, 5.775, 21.656], [2.91, 7.644, 21.029], [2.946, 3.951, 19.774], [1.37, 6.416, 21.405], [3.303, 9.282, 19.901], [3.131, 0.996, 25.33], [3.129, 3.437, 25.281], [8.067, 8.214, 20.192], [8.381, 1.505, 21.305], [10.125, 0.997, 25.33], [3.131, 6.248, 25.33], [6.655, 0.037, 21.692], [1.319, 2.662, 19.619], [6.797, 4.219, 19.713], [10.365, 7.694, 21.099], [6.629, 8.688, 25.278], [8.38, 0.679, 23.504], [4.88, 5.926, 23.511], [3.151, -0.062, 21.742], [10.127, -0.439, 23.803], [4.902, 1.275, 21.427], [6.628, 6.245, 25.33], [10.129, 6.247, 25.329], [4.885, 8.65, 23.318], [4.876, 3.399, 23.322], [3.129, -0.438, 23.803], [3.34, 3.775, 17.947], [6.546, 3.879, 17.94], [1.378, 0.674, 23.52], [4.735, 6.52, 21.273], [4.881, 7.395, 24.902], [10.087, -0.044, 21.716], [3.13, 8.688, 25.272], [8.379, 2.145, 24.899], [6.615, 9.551, 19.586], [8.495, 5.497, 19.674], [8.379, 3.403, 23.317], [6.634, 0.994, 25.327], [8.378, 7.396, 24.904], [10.128, 3.439, 25.274], [6.632, -0.441, 23.802], [10.115, 5.214, 21.715], [1.392, -0.221, 19.841], [10.184, 3.936, 19.711], [8.544, 6.613, 21.297], [10.18, 2.404, 21.437], [1.379, 2.147, 24.907], [8.421, 2.902, 19.801], [3.13, 4.809, 23.807], [10.124, 8.688, 25.275], [3.114, 5.204, 21.741], [4.813, 0.213, 19.715], [2.814, 8.662, 18.121], [0.769, 8.536, 15.594], [1.921, 9.805, 13.478], [10.46, 8.48, 18.261], [9.061, 3.365, 13.352], [5.246, -0.307, 15.471], [8.351, 1.772, 17.316], [1.294, 9.54, 17.011], [4.163, 6.107, 17.061], [8.431, 0.257, 19.691], [1.391, 5.344, 19.729], [9.563, 6.441, 16.72], [1.781, 2.666, 16.178], [1.707, 5.582, 15.583], [6.753, 4.375, 14.031], [6.806, 1.904, 15.138], [2.682, -0.069, 16.001], [7.243, 2.583, 13.549], [6.398, 6.406, 15.835]]}, "run_times": ["melt and quench of 2 cells with the learned potential PET-MAD, 64 runs (163 atoms): 2,093 to 5,482 s each on 4 vCPUs (AMD EPYC, Intel Xeon).", "r²SCAN relaxation, 128 runs (163 atoms): 359 to 2,235 s each on 16 vCPUs (AMD EPYC, Intel Xeon).", "HSE06 single point, 4 runs (163 atoms): 521 to 1,198 s each on 16 vCPUs (AMD EPYC, Intel Xeon)."]}